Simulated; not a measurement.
{"formula": "NaTl2NpBr6", "space_group": "P2_1/c", "property": "electric field gradients and quadrupole couplings", "method": {"name": "r²SCAN+U (U = 1 eV on Np)", "program": "dft", "known_error": "In our tests on 74 crystals, none a known magnet or with a U, 83 quadrupole couplings lay typically 10% from the measured ones, but small ones can be far off, and in four salts with nearly degenerate d orbitals Fe's Mössbauer splittings were mostly 1.6 to 3 times too large."}, "notes": ["The gradients are for atoms at rest. Vzz is the tensor's principal value of largest size. A coupling is the size of eQVzz/h, for the isotope's tabulated quadrupole moment Q (Stone, IAEA, INDC(NDS)-0833, 2021). A site's number counts its element's sites in the structure's order.", "Spin–orbit coupling is left out, which can move the gradients at and beside Tl and Np. In our tests it moved some heavy elements' by next to nothing, and Bi's in Bi₂Se₃ by over half.", "We haven't compared a gradient at Tl with measurement, so the known error doesn't cover it.", "The gradients are those of the magnetic state, whose order, uneven filling of the orbitals or slight distortion can give a site a gradient or an asymmetry that the structure's symmetry forbids. Where it makes a site's atoms differ, the largest is given. An NQR line leaves out the hyperfine field of that order, which would split it.", "The remaining notes are on the crystal's structure and ground state.", "The ground state's moments on neptunium are the spins alone, without the orbital moments that spin–orbit coupling brings. The real moments on neptunium, and their order, may be quite different, or they may vanish.", "With spin–orbit coupling a gap in r²SCAN+U is usually too narrow, so it needn't be nearer the real one than the gap without.", "r²SCAN+U can choose the wrong magnetic order, or give one to a crystal that really has none."], "caution": "The crystal's structure or ground state is in some doubt; see the notes after the results.", "values": {"sites": {"Na": {"Vzz_1e21_V_per_m2": 0.165, "asymmetry": 0.55, "isotope": "23Na", "quadrupole_coupling_size_MHz": 0.416, "highest_NQR_line_MHz": 0.218}, "Tl": {"Vzz_1e21_V_per_m2": -4.44, "asymmetry": 0.65}, "Np": {"Vzz_1e21_V_per_m2": null}, "Br1": {"Vzz_1e21_V_per_m2": 5.33, "asymmetry": 0.2, "Vzz_axis": "at 14° to its shortest bond (to Np)", "isotope": "79Br", "quadrupole_coupling_size_MHz": 39.8, "highest_NQR_line_MHz": 20.0}, "Br2": {"Vzz_1e21_V_per_m2": 7.32, "asymmetry": 0.39, "Vzz_axis": "towards a neighbouring Np", "isotope": "79Br", "quadrupole_coupling_size_MHz": 54.7, "highest_NQR_line_MHz": 28.0}, "Br3": {"Vzz_1e21_V_per_m2": -6.49, "asymmetry": 0.67, "Vzz_axis": "at 83° to its shortest bond (to Np)", "isotope": "79Br", "quadrupole_coupling_size_MHz": 48.4, "highest_NQR_line_MHz": 26.0}}}, "structure": {"cell": {"a": 7.561, "b": 8.24, "c": 13.293, "beta": 123.52}, "sites": [["Na", "2a", 0, 0, 0], ["Tl", "4e", 0.2164, 0.0856, 0.7484], ["Np", "2d", 0.5, 0, 0.5], ["Br", "4e", 0.132, 0.1883, 0.4455], ["Br", "4e", 0.2677, 0.6968, 0.447], ["Br", "4e", 0.3652, 0.0327, 0.2499]], "relaxed_in": "r²SCAN+U (U = 1 eV on Np)", "starting_structure": "a calculated one from the Alexandria database"}, "ground_state": {"method": "r²SCAN+U", "program": "dft", "energy_above_hull_meV_per_atom": 24, "magnetic_order": "ferromagnetic", "kind_of_order_is_decided_in_this_method": false}, "notes_on_the_results": {"notes": ["In 10²¹ V/m², Vzz comes out as −7.3 (asymmetry 0.40) at Np. That isn't given as a value, since the f shell may be partly filled, and this calculation can't be relied on for which of its orbitals are filled.", "By Löwdin's projections, Br1's p orbital along the axis of Vzz holds 1.78 electrons, and the two across it 1.82 each on average; Br2's p orbital along the axis of Vzz holds 1.76 electrons, and the two across it 1.84 each on average; Br3's p orbital along the axis of Vzz holds 1.86 electrons, and the two across it 1.79 each on average. These counts move charge from anions to cations, so they compare only between sites with like neighbours, and to about 0.03 electron. In our tests an imbalance of under 0.2 electron followed the gradient poorly.", "The remaining notes are on the crystal's structure and ground state.", "The magnetic order is undecided, since the lowest states are too close to rank with confidence. The spins lie 7.6 Å or more apart and hardly couple, so they would be paramagnetic at all but the lowest temperatures.", "The electrons with a U may settle in several states, and this is the lowest that a search found in this cell."]}, "run_times": {"this_property": ["r²SCAN+U single point with electric field gradients (20 atoms, 72 k-points, spin-polarised): 94 s on 16 vCPUs (Intel Xeon).", "r²SCAN+U single point (20 atoms, 72 k-points, spin-polarised): 76 s on 16 vCPUs (Intel Xeon).", "Together these used 45 vCPU-minutes."]}}